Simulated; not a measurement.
{"material": "amorphous Sb₂₉Ge₉Te₆₂", "family": "selector and phase-change alloys", "design": {"base": "Te", "second": "Sb", "second_percent": 29, "third": "Ge", "third_percent": 9, "fourth": null, "fourth_percent": 0}, "nominal_atomic_percent": {"Ge": 9.0, "Sb": 29.0, "Te": 62.0}, "method": "One cell of this glass, which learned potentials quenched from the melt and DFT then relaxed. One cell's values scatter about the glass's. The melts were cooled under a load, which was chosen to bring six trial glasses near their measured densities. So fast a quench leaves more disorder than a real glass has, and the composition may really crystallise or unmix. VASP then calculated the cells in r²SCAN+rVV10 at one k-point, without spin. A cell counts as relaxed if no force is over 0.15 eV/Å. A learned potential proposes how the ions follow a strain or a field, and directions in which it slides are pinned. That can leave one cell's modulus a fifth too high. The moduli are Voigt's averages, an upper bound. Neighbours are counted within 0.4 Å of the sum of their covalent radii but not across four-membered rings, and their means are over the atoms. The mean bond length averages each kind of bond's median. The formation energy is from the elements' crystals and molecules, whose runs had their own cutoff and k-meshes, with no correction. The electrons' responses are plain r²SCAN's. The spectrum is of independent electrons on a finer mesh, with the empty bands raised by HSE06's shift. Tauc's line is fitted where α is 100,000 to 400,000 per cm. The index is at 1550 nm, from that spectrum alone. The index leaves out the defects' absorption, below the Tauc gap or under 0.25 eV in r²SCAN. A nearly gapless cell's index can be a fifth from the others'.", "check_against_measurements": {"summary": "Against measurements on chalcogenide films and glasses, this method's mean error, and its root-mean-square error in a change, were: density 3% low and 4% (32 cases, and 1 with no value); Young's modulus 14% low and 20% (32 cases); index 7% high and 11% (18 cases); dielectric constant κ 4% high and 24% (8 cases, and 2 with no value); Tauc gap 22% low and 29% (27 cases). Over amorphous materials of all sorts, they were 1% high and 2% for 50 bond lengths, and 1% high and 13% for 53 coordination numbers. Between like materials the Tauc gap did no better than predicting no change. There were too few cases to judge dielectric constant κ. No formation energy or thermal conductivity was compared.", "properties": {"density": {"bar": "met", "least_change_taken_as_resolved": "10%"}, "Young's modulus": {"bar": "missed, with an error in a change of 20%, against a bar of 13% and 44% for predicting no change", "least_change_taken_as_resolved": "22%"}, "refractive index": {"bar": "missed, with an error in a change of 11%, against a bar of 3.5% and 22% for predicting no change", "least_change_taken_as_resolved": "13%"}, "mean bond length": {"bar": "missed, with an error in a change of 2.7% among films, against a bar of 2% and 22% for predicting no change", "least_change_taken_as_resolved": "4%"}, "mean coordination number": {"bar": "missed, with an error in a change of 13% (15% among films), against a bar of 10% and 69% for predicting no change", "least_change_taken_as_resolved": "17%"}}, "failed": {"Tauc gap, between like materials": "an error in a change of 29%, against a bar of 9% and 24% for predicting no change"}}, "atoms_in_the_cell": {"Ge": 9, "Sb": 28, "Te": 60}, "density_g_per_cm3": 5.649, "youngs_modulus_gpa": 17.93, "mean_coordination": 2.763, "mean_bond_length_angstrom": 2.836, "formation_energy_ev_per_atom": 0.02, "refractive_index": 4.603, "tauc_gap_ev": 0.79, "bulk_modulus_gpa": 14.553, "shear_modulus_gpa": 6.925, "electronic_dielectric_constant": 16.765, "hse06_gap_between_levels_at_gamma_ev": 0.947, "failures": [], "structure_from_the_learned_potential": {"cubic_cell_side_angstrom": 14.789, "positions_angstrom": {"Ge": [[7.928, 3.787, 2.933], [5.936, 7.473, 7.3], [12.661, 11.113, 6.426], [7.824, 6.403, 8.408], [4.969, 5.529, 3.679], [12.896, 10.018, 2.314], [1.788, 2.763, 4.614], [14.748, 11.671, 13.705], [1.578, 13.794, 10.728]], "Sb": [[5.438, 14.187, 13.071], [7.336, 10.75, 9.8], [2.7, 13.608, 1.932], [4.745, 6.569, 12.763], [0.386, 10.54, 5.674], [8.275, 7.408, 12.238], [5.105, 8.957, 0.918], [6.31, 12.246, 5.878], [12.287, 3.15, 0.985], [9.96, 4.644, 14.772], [9.479, 1.467, 12.634], [12.999, 6.14, 11.454], [6.996, 3.155, 6.746], [14.54, 4.735, 7.403], [6.132, 12.874, 1.817], [14.515, 8.734, 8.405], [0.464, 3.008, 13.199], [14.718, 0.318, 7.55], [9.876, 11.84, 3.857], [9.103, 7.399, 1.171], [2.606, 6.604, 10.113], [1.833, 6.665, 1.539], [7.615, 14.68, 9.205], [4.038, 4.145, 9.746], [11.969, 7.086, 5.185], [11.816, 10.323, 10.945], [8.853, 10.982, 14.173], [13.517, 13.954, 2.833]], "Te": [[5.229, 1.206, 7.98], [4.637, 5.356, 6.446], [0.212, 4.467, 10.295], [12.917, 12.035, 8.852], [14.628, 7.992, 4.556], [6.788, 1.658, 11.72], [1.063, 0.153, 4.378], [6.021, 6.245, 0.478], [10.268, 2.822, 8.815], [3.637, 7.992, 3.376], [10.302, 3.378, 3.868], [6.54, 9.68, 12.912], [11.273, 12.126, 1.355], [11.715, 7.294, 2.206], [7.707, 10.024, 2.145], [9.353, 11.965, 11.387], [3.306, 4.259, 1.268], [4.862, 0.694, 1.206], [14.533, 8.586, 11.26], [12.752, 1.574, 13.524], [6.074, 2.43, 4.148], [14.176, 9.362, 0.05], [2.654, 8.07, 13.972], [7.701, 3.005, 0.45], [1.793, 2.494, 7.349], [3.137, 10.689, 8.36], [14.267, 0.49, 10.403], [8.138, 13.689, 14.596], [4.811, 8.532, 9.437], [10.776, 1.111, 2.338], [9.285, 8.136, 9.707], [10.079, 4.231, 11.971], [14.037, 5.48, 14.063], [10.592, 0.37, 10.277], [12.481, 12.443, 12.672], [4.086, 11.87, 14.727], [0.384, 11.598, 3.018], [2.978, 0.68, 12.108], [7.662, 6.31, 3.686], [14.115, 3.903, 4.389], [6.814, 4.762, 10.182], [5.468, 12.891, 10.377], [0.388, 13.975, 0.111], [10.706, 8.264, 13.396], [1.849, 7.099, 7.441], [6.712, 9.047, 5.473], [12.463, 6.785, 8.209], [8.747, 12.247, 7.783], [10.652, 9.412, 6.079], [4.444, 14.436, 5.673], [11.886, 13.41, 5.336], [4.158, 11.82, 3.923], [12.572, 2.788, 6.531], [1.644, 11.36, 11.708], [9.129, 1.129, 6.784], [7.971, 13.991, 4.184], [2.339, 13.523, 8.247], [3.692, 3.974, 12.6], [9.527, 5.261, 6.838], [1.08, 2.559, 1.19]]}}, "structure_relaxed_by_dft": {"cubic_cell_side_angstrom": 15.103, "positions_angstrom": {"Ge": [[7.907, 3.673, 3.194], [6.301, 7.551, 7.301], [12.887, 11.485, 6.618], [8.083, 6.443, 8.553], [5.035, 5.595, 3.724], [13.111, 10.296, 2.308], [1.666, 2.761, 4.561], [14.932, 11.912, 13.971], [1.554, 14.226, 11.021]], "Sb": [[5.471, 14.333, 13.506], [7.487, 11.041, 10.217], [2.839, 13.839, 1.905], [4.879, 6.744, 12.868], [0.309, 10.883, 5.796], [8.383, 7.529, 12.467], [5.351, 9.131, 0.789], [6.445, 12.026, 6.123], [12.452, 3.269, 1.11], [9.976, 4.6, 0.182], [9.538, 1.488, 13.036], [13.449, 6.221, 11.653], [6.99, 3.081, 6.988], [14.899, 4.899, 7.521], [6.428, 13.056, 2.014], [14.589, 8.871, 8.563], [0.425, 3.066, 13.577], [0.178, 0.454, 7.821], [10.145, 12.087, 3.788], [9.424, 7.512, 1.122], [2.667, 6.898, 10.195], [1.989, 6.811, 1.392], [7.544, 15.053, 9.667], [4.177, 4.425, 9.706], [12.12, 7.362, 5.393], [11.957, 10.91, 10.991], [9.175, 11.207, 14.556], [13.869, 14.331, 2.993]], "Te": [[5.269, 1.152, 8.279], [4.675, 5.693, 6.451], [0.493, 4.736, 10.378], [13.099, 12.58, 8.992], [14.797, 8.325, 4.747], [6.878, 1.626, 12.159], [1.128, 0.094, 4.529], [6.248, 6.392, 0.236], [10.507, 2.89, 9.152], [3.84, 8.091, 3.242], [10.322, 3.187, 4.088], [6.814, 9.934, 13.205], [11.56, 12.483, 1.33], [11.951, 7.522, 2.318], [8.011, 10.177, 2.081], [9.526, 12.367, 11.695], [3.417, 4.402, 1.025], [5.157, 0.513, 1.38], [14.745, 8.751, 11.402], [13.025, 1.789, 13.911], [6.063, 2.249, 4.415], [14.453, 9.627, 0.04], [2.866, 8.287, 14.188], [7.736, 2.907, 0.673], [1.956, 2.674, 7.329], [4.215, 10.893, 7.65], [14.621, 0.713, 10.632], [8.266, 13.833, 14.937], [5.099, 8.841, 9.284], [10.967, 1.182, 2.292], [9.449, 8.224, 9.946], [10.077, 4.272, 12.51], [14.538, 5.672, 14.247], [10.755, 0.494, 10.666], [12.75, 12.847, 12.893], [4.051, 12.066, 15.055], [0.282, 11.91, 3.12], [3.044, 0.63, 12.508], [7.696, 6.266, 3.722], [14.216, 3.72, 4.496], [6.966, 4.815, 10.277], [5.504, 13.057, 10.773], [0.238, 14.134, 0.168], [10.819, 8.256, 13.693], [1.816, 7.517, 7.595], [7.293, 9.088, 5.53], [12.681, 6.79, 8.352], [8.61, 12.572, 8.029], [10.915, 9.74, 6.346], [4.582, 14.322, 5.922], [12.028, 13.699, 5.402], [4.152, 12.164, 3.97], [12.94, 2.887, 6.863], [1.48, 11.747, 11.937], [9.208, 1.223, 7.315], [8.295, 14.18, 4.083], [2.313, 13.783, 8.575], [3.793, 4.17, 12.532], [9.773, 5.247, 7.028], [1.226, 2.707, 1.19]]}}, "run_times": ["melt and quench on a learned NEP in LAMMPS, and an anneal on PET-MAD-S 1.6, 6 runs (97 to 103 atoms): 766 to 856 s each on 4 vCPUs (Intel Xeon).", "r²SCAN+rVV10 relaxation in VASP, 6 runs (97 to 103 atoms): 1,300 to 5,044 s each on 16 vCPUs (AMD EPYC).", "r²SCAN response to a field in VASP, with no result, 3 runs: 67 to 131 s each on 16 vCPUs (AMD EPYC, Intel Xeon).", "r²SCAN+rVV10 elastic constants in VASP, 6 runs (97 to 103 atoms): 851 to 2,196 s each on 16 vCPUs (AMD EPYC, Intel Xeon).", "HSE06 levels in VASP, 4 runs (97 to 103 atoms): 182 to 224 s each on 16 vCPUs (AMD EPYC, Intel Xeon).", "r²SCAN optical spectrum in VASP, 4 runs (97 to 103 atoms): 500 to 657 s each on 16 vCPUs (AMD EPYC, Intel Xeon).", "r²SCAN response to a field in VASP (97 atoms): 1,538 s on 16 vCPUs (Intel Xeon).", "r²SCAN+rVV10 force constants in VASP (97 atoms): 806 s on 16 vCPUs (AMD EPYC)."]}